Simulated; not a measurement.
{"formula": "TiCr5", "space_group": "Cmmm", "property": "plasma frequency and Fermi velocity", "method": {"name": "r²SCAN", "program": "The DFT code and BoltzTraP2 26.3.1", "known_error": "In our tests on 28 metals, its plasma frequencies missed the measured ones by 13% in the median and were mostly too high, most of all in the magnets Fe and FeSn, at 1.7 and 2.6 times the measured."}, "notes": ["BoltzTraP2 interpolated the bands from 399 irreducible k-points. The sums over the Fermi surface are at 300 K, without spin–orbit coupling. The plasma frequency is Drude's, unscreened. All electrons are taken to have one mean free path λ, which isn't calculated. Correlations that make electrons heavier are left out.", "These are the figures of the magnetic order that is given, and can change much with that order.", "The remaining notes are on the crystal's structure and ground state.", "r²SCAN puts the magnetic metals Cr, Fe and Co too low in energy beside many of their compounds, so one that has been made can seem unstable, most of all where that element is among its competing phases.", "r²SCAN can give a metal moments that are too large, or that the real one lacks, and can choose the wrong order.", "r²SCAN's large moments on Cr made several metals' volumes over 5% too large in our tests."], "values": {"plasma_frequency_eV": 3.49, "rms_fermi_velocity_1e5_m_per_s": 3.62, "resistivity_times_mean_free_path_1e-16_ohm_m2": 16.3, "lowest_plasma_frequency_eV": 2.77, "highest_plasma_frequency_eV": 4.29, "resistivity_times_mean_free_path_along_best_axis_1e-16_ohm_m2": 9.63, "resistivity_times_mean_free_path_along_worst_axis_1e-16_ohm_m2": 30.3, "spin_polarisation_of_current_percent": -23}, "structure": {"cell": {"a": 4.267, "b": 12.791, "c": 2.992}, "sites": [["Ti", "2a", 0, 0, 0], ["Cr", "2c", 0.5, 0, 0.5], ["Cr", "4i", 0, 0.334, 0], ["Cr", "4j", 0, 0.1714, 0.5]], "relaxed_in": "r²SCAN", "starting_structure": "a calculated one from the Alexandria database"}, "ground_state": {"method": "r²SCAN", "program": "dft", "energy_above_hull_meV_per_atom": 67, "magnetic_order": "ferrimagnetic"}, "notes_on_the_results": {"notes": ["The plasma frequency is 4.29 eV along c, 3.23 along a and 2.77 along b, with a root mean square of 3.49.", "The resistivity times λ is 9.63 × 10⁻¹⁶ Ω m² along c, 21.2 along a and 30.3 along b, with a harmonic mean of 16.3.", "The mean plasma frequency is 2.17 eV for the majority spin and 2.73 eV for the minority spin, which add in squares. In these sums the two spins have 0.06 and 0.42 states per eV and atom, with root-mean-square velocities of 6.31 and 3.03 × 10⁵ m/s. With one relaxation time, the current's spin polarisation is 23%, in favour of the minority spin."]}, "run_times": {"this_property": ["r²SCAN single point with band energies, 3 runs (6 atoms, 1,080 k-points, spin-polarised): from 15 s (bands at 156 k-points) to 24 s (bands at 399 k-points) on 16 vCPUs, summing to 58 s.", "BoltzTraP2, band interpolation and Boltzmann transport, 2 runs (6 atoms, 11 bands): 10 s (156 irreducible k-points) and 10 s (399 irreducible k-points) on 4 vCPUs (AMD EPYC).", "Together these used 17 vCPU-minutes."]}}